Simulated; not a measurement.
{"material": "amorphous SiO₂/largely crystalline HfO₂ with an oxide layer of 75% Ge and 25% Pr", "family": "dipole layers between amorphous silica and largely crystalline hafnia", "design": {"dopant": "Ge", "codopant": "Pr", "share": 25}, "added_cations_1e14_per_cm2": {"Ge": 5.44, "Pr": 1.81}, "method": "Learned potentials made this structure. NEP89 quenched the two films, and PET-MAD relaxed them, and then, with every mass set to 25 u, melted the middle of the stack at 5000 K, held it at 3200 K for 4.5 ps, cooled it to 1400 K in 9 ps and then to 100 K, and relaxed it. r²SCAN in our DFT code at 500 eV (PAW, Γ point, dipole correction) then relaxed it for up to 12 steps, towards 0.12 eV/Å. Atoms tagged 0 stayed where the potentials put them, and those tagged 2 moved as one body. The undoped stacks' and crystalline oxides' values were calculated beforehand in our DFT code, with the same PAW files. A threshold shift is the vacuum step of a blank, which is the same stack with a layer of HfO₂, less this stack's. The learned potential is poor for open 4f shells, so it melted La in place of Pr, and only the DFT relaxation tells the two apart. There Pr is trivalent, with its 4f electrons held in the core, so their levels are left out of the gap.", "check_against_measurements": "This method missed its check: for six elements, differences between mean shifts were 0.32 V off, where 0.25 was allowed and predicting no change gives 0.44. That supports a large change's direction, and not its size. The other quantities are unchecked. No measured shift was compared for Ge. No measured shift was compared for Pr.", "limits": "There is no silicon channel, gate metal or fixed charge, and the layer was put at the interface by hand. The potentials have no explicit long-range electrostatics. PET-MAD's energies favour large dipoles more than r²SCAN's do, so it probably exaggerates differences between layers. The slab's free faces can set its gap. The melt's height is fixed by an assumed volume for each oxide, which the added thickness mostly repeats.", "note": "This is one small glass. Its step scatters from glass to glass by 0.6 to 1.2 V, depending on the layer, so only the mean of many is a prediction. A state's shares are as our DFT code divides it among the atoms, and another division would give other shares.", "caution": "Some of these results are doubtful; see the notes after them.", "zero_of_the_shifts": "The blank only adds HfO₂ to HfO₂, which should shift nothing, yet its vacuum step lies 0.26 ± 0.05 V from that of the stack with no layer, for an unknown cause. So the zero of these shifts is unsure by about that much, and those from the blank were mostly more negative than the measured ones. This layer's mean shift is negative from the blank and positive from the stack with no layer, so the calculation doesn't show which way it moves a threshold.", "threshold_shift_of_all_cells_V": {"mean": -0.194, "standard_error": 0.071, "cells": 126, "mean_from_the_stack_with_no_layer": 0.079}, "r2SCAN": {"vacuum_step_hafnia_less_silica_eV": -2.192, "slab_gap_eV": 3.814, "highest_filled_state_shares": {"O": 0.94, "Si": 0.02, "Hf": 0.02, "Ge": 0.01, "Pr": 0.0}, "lowest_empty_state_shares": {"O": 0.4, "Si": 0.0, "Hf": 0.6, "Ge": 0.0, "Pr": 0.0}, "threshold_shift_V": 0.189, "largest_force_left_eV_per_angstrom": 0.044, "dopants": {"Ge": {"effective_coordination_number": 4.17, "oxygen_bond_angstrom": 1.78, "share_of_its_oxygens_on_Si": 0.4, "share_of_its_oxygens_on_Hf": 0.35}, "Pr": {"effective_coordination_number": 5.54, "oxygen_bond_angstrom": 2.393, "share_of_its_oxygens_on_Si": 0.27, "share_of_its_oxygens_on_Hf": 0.45}}, "Si_O_Si_bridges": 42, "oxygens_on_one_Si": 12, "O_O_bonds": 0}, "structure_from_the_learned_potentials": {"cell_angstrom": [10.5, 10.5, 30.0], "elements": "O O Si O Si Si Si O O O O Si O O O O O O O Si O Si O Si O Si Si O O Si O Si O O O O O Si O O Si O Si Si O O Si O O O O Si Si O O O Si O Si O O O O O O O O Si O Si Si O Hf O O Hf O Hf O O Hf O Hf O O O O O Hf Hf O O Hf O O O O Hf O O Hf O O O O O O O Hf Hf O O O O Hf O Hf O Hf Hf O O Hf Hf Hf O O Hf O O Hf O Hf O O O O Hf O Hf O O O O O O O Ge O Ge O O O O O Ge O O Pr Ge O Pr Ge O O Ge O", "tags": "01110001101101101001010101101101101111000100010111111011000110001001110122111111122221211221121121211211112212212122222112221121222221112211212111111111111111111111111", "positions_angstrom": [[1.367, 3.552, 9.286], [1.479, 4.769, 11.713], [6.724, 5.132, 9.876], [3.961, 3.473, 13.779], [2.68, 0.043, 7.491], [1.785, 3.06, 7.79], [7.221, 2.867, 6.175], [6.565, 8.56, 11.396], [9.016, 9.607, 11.132], [1.906, 1.447, 7.723], [7.186, 0.546, 11.83], [5.349, 7.528, 11.54], [5.672, 4.278, 8.878], [3.102, 9.547, 19.21], [5.77, 6.189, 10.711], [3.459, 10.0, 8.837], [1.818, 4.87, 14.531], [0.466, 3.497, 6.865], [2.461, 7.602, 8.817], [9.37, 3.663, 17.321], [6.526, 1.433, 5.774], [3.517, 7.723, 13.824], [8.234, 2.994, 7.527], [7.463, 9.771, 10.862], [9.153, 5.465, 6.797], [4.147, 2.55, 12.449], [6.821, 3.657, 12.443], [6.089, 9.77, 7.008], [9.591, 0.825, 13.232], [3.072, 0.366, 14.021], [8.081, 5.749, 9.116], [0.044, 9.204, 11.087], [0.557, 2.335, 11.612], [5.876, 3.805, 6.388], [1.001, 10.252, 11.825], [0.052, 7.753, 11.768], [5.576, 2.845, 11.813], [1.606, 3.364, 10.91], [10.291, 7.312, 8.11], [7.688, 7.738, 7.586], [4.943, 3.433, 7.699], [10.413, 5.971, 13.471], [8.811, 6.591, 7.918], [9.366, 3.856, 6.645], [3.839, 0.305, 6.344], [3.974, 8.21, 10.937], [5.399, 0.698, 6.74], [3.09, 2.816, 11.248], [7.447, 4.331, 11.106], [4.085, 1.012, 12.938], [4.962, 7.356, 13.119], [9.878, 7.503, 13.231], [7.993, 1.038, 13.169], [5.242, 8.067, 8.798], [7.851, 2.64, 13.156], [1.39, 9.061, 16.837], [3.756, 8.474, 9.369], [8.5, 3.417, 5.256], [6.584, 8.789, 8.175], [1.639, 1.136, 13.838], [2.429, 6.855, 12.988], [1.533, 9.385, 7.195], [3.312, 3.668, 7.488], [7.314, 9.8, 9.224], [3.122, 9.29, 13.727], [0.505, 9.265, 9.588], [5.182, 1.82, 7.93], [0.557, 1.067, 12.636], [7.402, 0.277, 14.484], [1.46, 5.58, 13.103], [1.046, 8.33, 8.374], [0.117, 8.61, 14.236], [8.434, 9.597, 23.21], [4.936, 0.532, 24.737], [6.748, 6.18, 19.179], [1.307, 0.053, 19.332], [1.361, 9.367, 21.097], [6.583, 7.652, 20.675], [8.586, 9.337, 21.011], [4.808, 6.773, 20.793], [10.322, 2.715, 20.608], [10.181, 5.465, 22.928], [1.429, 4.346, 23.214], [3.184, 0.209, 22.926], [3.182, 5.456, 22.919], [10.116, 6.737, 16.054], [10.184, 0.214, 22.918], [6.525, 3.318, 18.708], [1.521, 5.489, 19.242], [6.683, 6.932, 24.311], [1.431, 0.531, 24.738], [8.547, 2.294, 17.253], [3.173, 8.197, 17.161], [1.429, 2.973, 24.688], [3.795, 3.423, 16.437], [8.402, 3.732, 20.882], [4.928, 2.974, 24.692], [8.466, 5.319, 19.465], [3.181, 2.93, 22.732], [3.146, 6.924, 18.77], [6.398, 2.592, 20.622], [8.43, 5.785, 24.744], [4.99, 1.438, 17.785], [1.289, 4.129, 21.012], [1.56, 6.83, 20.784], [9.879, 1.102, 19.521], [10.182, 8.188, 22.731], [6.682, 8.186, 22.727], [5.239, 10.248, 19.078], [10.183, 6.935, 24.316], [4.933, 5.783, 24.733], [5.017, 9.313, 21.0], [10.184, 2.938, 22.73], [7.057, 0.883, 19.843], [3.183, 6.93, 24.307], [3.183, 8.182, 22.723], [10.184, 1.681, 24.312], [6.684, 0.213, 22.92], [6.684, 1.679, 24.316], [3.195, 2.83, 20.646], [10.212, 3.802, 18.798], [8.434, 0.531, 24.738], [1.432, 9.596, 23.209], [3.183, 1.679, 24.316], [10.216, 7.886, 20.67], [4.94, 3.959, 21.088], [8.432, 8.226, 24.684], [3.262, 8.012, 20.63], [4.932, 8.224, 24.681], [8.435, 2.973, 24.686], [4.932, 4.341, 23.213], [6.684, 5.461, 22.922], [8.433, 4.348, 23.216], [2.198, 1.369, 18.003], [4.639, 1.486, 20.375], [8.452, 6.714, 20.997], [1.435, 8.225, 24.682], [4.934, 9.595, 23.21], [7.105, 0.283, 17.329], [8.483, 10.13, 19.083], [1.435, 5.784, 24.74], [10.305, 9.119, 19.048], [6.678, 2.934, 22.735], [10.157, 6.38, 19.189], [6.832, 8.882, 19.102], [8.378, 4.944, 17.411], [1.566, 1.569, 20.698], [6.72, 2.122, 17.288], [4.775, 9.175, 17.442], [10.489, 8.497, 15.979], [5.417, 5.371, 16.002], [6.821, 8.225, 15.84], [6.321, 2.734, 15.699], [3.475, 7.379, 15.399], [6.348, 4.609, 13.684], [7.52, 9.757, 15.886], [9.168, 9.496, 16.622], [3.504, 0.626, 15.562], [4.878, 5.159, 18.261], [0.793, 5.344, 15.867], [1.767, 5.684, 17.232], [7.524, 6.2, 15.188], [3.474, 1.77, 16.889], [10.355, 3.869, 16.068], [8.325, 7.485, 13.476], [5.078, 3.899, 15.095], [3.003, 4.058, 19.12]]}, "structure_after_r2SCAN": {"cell_angstrom": [10.5, 10.5, 30.0], "elements": "O O Si O Si Si Si O O O O Si O O O O O O O Si O Si O Si O Si Si O O Si O Si O O O O O Si O O Si O Si Si O O Si O O O O Si Si O O O Si O Si O O O O O O O O Si O Si Si O Hf O O Hf O Hf O O Hf O Hf O O O O O Hf Hf O O Hf O O O O Hf O O Hf O O O O O O O Hf Hf O O O O Hf O Hf O Hf Hf O O Hf Hf Hf O O Hf O O Hf O Hf O O O O Hf O Hf O O O O O O O Ge O Ge O O O O O Ge O O Pr Ge O Pr Ge O O Ge O", "tags": "01110001101101101001010101101101101111000100010111111011000110001001110122111111122221211221121121211211112212212122222112221121222221112211212111111111111111111111111", "positions_angstrom": [[1.367, 3.552, 9.286], [1.569, 4.53, 11.692], [6.727, 5.131, 9.861], [3.817, 3.252, 13.617], [2.68, 0.043, 7.491], [1.785, 3.06, 7.79], [7.221, 2.867, 6.175], [6.458, 8.664, 11.452], [8.959, 9.372, 11.177], [1.906, 1.447, 7.723], [7.311, 0.622, 11.686], [5.34, 7.523, 11.526], [5.672, 4.278, 8.878], [2.827, 9.162, 18.993], [5.809, 6.222, 10.678], [3.459, 10.0, 8.837], [1.814, 4.723, 14.475], [0.466, 3.497, 6.865], [2.461, 7.602, 8.817], [9.179, 3.378, 17.022], [6.526, 1.433, 5.774], [3.445, 7.57, 13.716], [8.234, 2.994, 7.527], [7.457, 9.754, 10.848], [9.153, 5.465, 6.797], [4.13, 2.32, 12.316], [6.748, 3.579, 12.383], [6.089, 9.77, 7.008], [9.596, 0.817, 13.245], [3.054, 0.198, 13.895], [8.081, 5.749, 9.116], [-0.004, 9.01, 11.064], [0.543, 2.121, 11.466], [5.876, 3.805, 6.388], [0.911, 10.016, 11.9], [-0.014, 7.491, 11.598], [5.564, 2.694, 11.736], [1.621, 3.167, 10.848], [10.291, 7.312, 8.11], [7.688, 7.738, 7.586], [4.943, 3.433, 7.699], [10.428, 5.728, 13.361], [8.811, 6.591, 7.918], [9.366, 3.856, 6.645], [3.839, 0.305, 6.344], [3.95, 8.185, 10.931], [5.399, 0.698, 6.74], [3.085, 2.522, 11.096], [7.394, 4.281, 11.078], [4.124, 0.785, 12.83], [4.923, 7.246, 13.08], [9.714, 7.164, 13.008], [8.014, 1.051, 13.094], [5.242, 8.067, 8.798], [7.838, 2.648, 13.135], [1.153, 8.806, 16.622], [3.756, 8.474, 9.369], [8.5, 3.417, 5.256], [6.584, 8.789, 8.175], [1.676, 1.054, 13.709], [2.402, 6.696, 12.84], [1.533, 9.385, 7.195], [3.312, 3.668, 7.488], [7.314, 9.8, 9.224], [3.011, 9.121, 13.633], [0.505, 9.265, 9.588], [5.182, 1.82, 7.93], [0.54, 0.925, 12.57], [7.334, 0.217, 14.311], [1.495, 5.391, 13.024], [1.046, 8.33, 8.374], [-0.232, 8.372, 14.034], [8.16, 9.19, 22.965], [4.662, 0.125, 24.492], [6.514, 5.903, 18.876], [1.041, -0.324, 19.121], [1.077, 8.992, 20.86], [6.357, 7.316, 20.412], [8.298, 8.934, 20.762], [4.592, 6.399, 20.574], [10.052, 2.354, 20.353], [9.907, 5.057, 22.683], [1.155, 3.938, 22.969], [2.91, -0.198, 22.68], [2.908, 5.049, 22.674], [9.84, 6.497, 15.848], [9.91, -0.193, 22.672], [6.424, 3.074, 18.531], [1.247, 5.127, 19.01], [6.41, 6.525, 24.065], [1.158, 0.124, 24.493], [8.35, 2.018, 16.926], [2.932, 7.924, 17.008], [1.155, 2.566, 24.443], [3.582, 3.204, 16.313], [8.148, 3.368, 20.684], [4.655, 2.567, 24.447], [8.158, 4.93, 19.202], [2.907, 2.523, 22.487], [2.977, 6.565, 18.55], [6.146, 2.235, 20.4], [8.157, 5.377, 24.499], [4.821, 1.238, 17.671], [1.013, 3.745, 20.783], [1.31, 6.467, 20.53], [9.626, 0.741, 19.255], [9.908, 7.78, 22.486], [6.409, 7.778, 22.482], [4.996, 9.944, 18.866], [9.909, 6.527, 24.071], [4.659, 5.376, 24.488], [4.759, 8.939, 20.761], [9.91, 2.531, 22.485], [6.829, 0.547, 19.629], [2.91, 6.522, 24.062], [2.909, 7.775, 22.478], [9.91, 1.274, 24.067], [6.411, -0.194, 22.675], [6.41, 1.272, 24.07], [2.912, 2.425, 20.388], [9.965, 3.443, 18.534], [8.16, 0.124, 24.493], [1.159, 9.189, 22.964], [2.909, 1.272, 24.071], [9.931, 7.492, 20.424], [4.661, 3.582, 20.829], [8.158, 7.819, 24.438], [3.033, 7.62, 20.393], [4.658, 7.817, 24.436], [8.161, 2.566, 24.44], [4.658, 3.934, 22.968], [6.41, 5.053, 22.677], [8.159, 3.941, 22.97], [2.061, 1.064, 17.9], [4.39, 1.107, 20.2], [8.163, 6.309, 20.764], [1.161, 7.817, 24.437], [4.66, 9.188, 22.964], [6.882, 0.04, 17.118], [8.233, 9.781, 18.813], [1.161, 5.376, 24.494], [10.038, 8.732, 18.813], [6.404, 2.527, 22.49], [9.868, 5.981, 18.996], [6.575, 8.57, 18.841], [8.188, 4.66, 17.118], [1.276, 1.187, 20.492], [6.537, 1.877, 17.081], [4.518, 8.952, 17.217], [10.242, 8.247, 15.775], [5.205, 5.144, 15.918], [6.587, 8.133, 15.456], [6.068, 2.486, 15.514], [3.314, 7.149, 15.263], [6.156, 4.48, 13.606], [7.343, 9.615, 15.638], [8.932, 9.246, 16.457], [3.451, 0.424, 15.443], [4.608, 4.808, 18.131], [0.564, 5.134, 15.629], [1.446, 5.496, 17.058], [7.268, 6.04, 15.073], [3.302, 1.54, 16.767], [10.196, 3.612, 15.797], [8.167, 6.931, 13.149], [4.865, 3.701, 14.969], [2.713, 3.696, 18.9]]}, "notes_on_the_results": {"known_limit": "Where our DFT code holds a lanthanide's 4f shell in the core, it uses pslibrary's PAW files with an added f projector. That projector was set by agreement with VASP, so a repeat in VASP isn't wholly independent. "}, "run_times": ["melt and quench of 2 cells with the learned potential PET-MAD, 64 runs (167 atoms): 2,354 to 7,652 s each on 4 vCPUs (AMD EPYC, Intel Xeon).", "r²SCAN relaxation in our DFT code, 128 runs (167 atoms): 115 to 1,089 s each on 16 vCPUs (AMD EPYC, Intel Xeon).", "HSE06 single point in our DFT code, 4 runs (167 atoms): 449 to 905 s each on 16 vCPUs (AMD EPYC, Intel Xeon)."]}